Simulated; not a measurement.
{"formula": "CsBa2SnS4Cl", "space_group": "I4/mcm", "property": "infrared spectrum", "method": {"name": "r²SCAN+rVV10, from the harmonic vibrations at Γ and the Born charges, with the response to a field in r²SCAN", "program": "dft", "known_error": "In our tests of r²SCAN on 200 measured infrared and Raman lines of 41 crystals, half of the frequencies were within 1.6% and nine in ten within 7%, soft ones worst, but no intensity was compared with a measurement."}, "notes": ["By symmetry, the optical modes are 3A1g + 2B1g + 4B2g + 6Eg, seen in Raman spectra alone; 5A2u + 8Eu, seen in infrared spectra alone; and 2A1u + 3A2g + 3B1u + B2u, seen in neither.", "Only a few kinds of bond are examined in naming a mode's motion, so it may also stretch others.", "The lines are at their harmonic, transverse frequencies. Stability away from Γ wasn't calculated. Intensities are areas, averaged over directions and for a mole of the formula as it's written. A relative one has the largest as 100, and is null where symmetry forbids the line. Brackets give the direction of the field that is absorbed. Only the main shares of the kinetic energy are given.", "The values leave out spin–orbit coupling.", "The remaining notes are on the crystal's structure and ground state.", "The gap in r²SCAN+rVV10 is typically 20 to 30% too narrow, by our tests."], "caution": "Some of these results are doubtful; see the notes after them.", "values": {"infrared_active_lines": 13, "strongest_line_cm-1": 361, "its_intensity_km_per_mol": 603, "total_intensity_km_per_mol": 2489, "highest_polar_longitudinal_frequency_cm-1": 407, "lines": [{"frequency_cm-1": 47, "symmetry": "Eg", "relative_intensity": null, "raman_active": true, "kinetic_energy": "Ba 40%, Sn 36%, S 16%"}, {"frequency_cm-1": 58, "symmetry": "Eg", "relative_intensity": null, "raman_active": true, "kinetic_energy": "Cs 85%"}, {"frequency_cm-1": 62, "symmetry": "B1g", "relative_intensity": null, "raman_active": true, "kinetic_energy": "Ba 97%"}, {"frequency_cm-1": 63, "symmetry": "A2g", "relative_intensity": null, "raman_active": false, "kinetic_energy": "Cs 89%"}, {"frequency_cm-1": 63, "symmetry": "Eu (⊥ c)", "relative_intensity": 0, "raman_active": false, "kinetic_energy": "Cs 60%, Ba 33%"}, {"frequency_cm-1": 67, "symmetry": "A2u (∥ c)", "relative_intensity": 0, "raman_active": false, "kinetic_energy": "Cs 74%"}, {"frequency_cm-1": 67, "symmetry": "Eu (⊥ c)", "relative_intensity": 0, "raman_active": false, "kinetic_energy": "Ba 58%, Cs 16%, S 16%"}, {"frequency_cm-1": 75, "symmetry": "B1u", "relative_intensity": null, "raman_active": false, "kinetic_energy": "Ba 96%"}, {"frequency_cm-1": 88, "symmetry": "B2g", "relative_intensity": null, "raman_active": true, "kinetic_energy": "Ba 47%, Sn 34%, S 18%"}, {"frequency_cm-1": 94, "symmetry": "A2g", "relative_intensity": null, "raman_active": false, "kinetic_energy": "Ba 66%, S 29%"}, {"frequency_cm-1": 99, "symmetry": "A1g", "relative_intensity": null, "raman_active": true, "kinetic_energy": "Ba 99%"}, {"frequency_cm-1": 102, "symmetry": "B2u", "relative_intensity": null, "raman_active": false, "kinetic_energy": "S 100%", "motion": "turns SnS₄ groups"}, {"frequency_cm-1": 104, "symmetry": "Eu (⊥ c)", "relative_intensity": 33, "raman_active": false, "kinetic_energy": "Sn 37%, Ba 34%, S 26%"}, {"frequency_cm-1": 105, "symmetry": "Eg", "relative_intensity": null, "raman_active": true, "kinetic_energy": "Ba 41%, Sn 31%, S 21%"}, {"frequency_cm-1": 111, "symmetry": "A2g", "relative_intensity": null, "raman_active": false, "kinetic_energy": "S 71%, Ba 24%", "motion": "turns SnS₄ groups"}, {"frequency_cm-1": 112, "symmetry": "A1u", "relative_intensity": null, "raman_active": false, "kinetic_energy": "Cl 70%, S 30%"}, {"frequency_cm-1": 118, "symmetry": "Eu (⊥ c)", "relative_intensity": 38, "raman_active": false, "kinetic_energy": "S 43%, Cl 35%, Ba 21%"}, {"frequency_cm-1": 120, "symmetry": "Eg", "relative_intensity": null, "raman_active": true, "kinetic_energy": "S 96%", "motion": "turns SnS₄ groups"}, {"frequency_cm-1": 125, "symmetry": "A2u (∥ c)", "relative_intensity": 3, "raman_active": false, "kinetic_energy": "Cl 89%"}, {"frequency_cm-1": 129, "symmetry": "A2u (∥ c)", "relative_intensity": 62, "raman_active": false, "kinetic_energy": "Ba 46%, S 39%"}, {"frequency_cm-1": 129, "symmetry": "B1g", "relative_intensity": null, "raman_active": true, "kinetic_energy": "S 97%", "motion": "bends SnS₄ groups"}, {"frequency_cm-1": 132, "symmetry": "Eu (⊥ c)", "relative_intensity": 4, "raman_active": false, "kinetic_energy": "Cl 94%"}, {"frequency_cm-1": 142, "symmetry": "Eu (⊥ c)", "relative_intensity": 33, "raman_active": false, "kinetic_energy": "S 40%, Cl 37%"}, {"frequency_cm-1": 144, "symmetry": "B2g", "relative_intensity": null, "raman_active": true, "kinetic_energy": "Ba 52%, Sn 26%, S 22%"}, {"frequency_cm-1": 154, "symmetry": "A1u", "relative_intensity": null, "raman_active": false, "kinetic_energy": "S 70%, Cl 30%", "motion": "bends SnS₄ groups"}, {"frequency_cm-1": 162, "symmetry": "Eu (⊥ c)", "relative_intensity": 31, "raman_active": false, "kinetic_energy": "S 63%, Cl 25%", "motion": "bends SnS₄ groups"}, {"frequency_cm-1": 164, "symmetry": "B1u", "relative_intensity": null, "raman_active": false, "kinetic_energy": "S 96%", "motion": "bends SnS₄ groups"}, {"frequency_cm-1": 165, "symmetry": "Eg", "relative_intensity": null, "raman_active": true, "kinetic_energy": "S 85%", "motion": "bends SnS₄ groups"}, {"frequency_cm-1": 175, "symmetry": "A2u (∥ c)", "relative_intensity": 20, "raman_active": false, "kinetic_energy": "S 58%, Sn 37%", "motion": "bends SnS₄ groups"}, {"frequency_cm-1": 192, "symmetry": "B2g", "relative_intensity": null, "raman_active": true, "kinetic_energy": "S 79%, Sn 20%", "motion": "bends SnS₄ groups"}, {"frequency_cm-1": 193, "symmetry": "A1g", "relative_intensity": null, "raman_active": true, "kinetic_energy": "S 99%", "motion": "bends SnS₄ groups"}, {"frequency_cm-1": 346, "symmetry": "Eg", "relative_intensity": null, "raman_active": true, "kinetic_energy": "S 81%, Sn 19%", "motion": "stretches Sn–S antisymmetrically"}, {"frequency_cm-1": 361, "symmetry": "Eu (⊥ c)", "relative_intensity": 100, "raman_active": false, "kinetic_energy": "S 83%, Sn 16%", "motion": "stretches Sn–S antisymmetrically"}, {"frequency_cm-1": 372, "symmetry": "B1u", "relative_intensity": null, "raman_active": false, "kinetic_energy": "S 100%", "motion": "stretches Sn–S symmetrically"}, {"frequency_cm-1": 375, "symmetry": "A1g", "relative_intensity": null, "raman_active": true, "kinetic_energy": "S 100%", "motion": "stretches Sn–S symmetrically"}, {"frequency_cm-1": 375, "symmetry": "A2u (∥ c)", "relative_intensity": 88, "raman_active": false, "kinetic_energy": "S 77%, Sn 22%", "motion": "stretches Sn–S antisymmetrically"}, {"frequency_cm-1": 384, "symmetry": "B2g", "relative_intensity": null, "raman_active": true, "kinetic_energy": "S 80%, Sn 20%", "motion": "stretches Sn–S antisymmetrically"}]}, "structure": {"cell": {"a": 8.719, "c": 14.182}, "sites": [["Cs", "4a", 0, 0, 0.25], ["Ba", "8h", 0.1607, 0.6607, 0], ["Sn", "4b", 0, 0.5, 0.25], ["S", "16l", 0.1448, 0.6448, 0.3616], ["Cl", "4c", 0, 0, 0]], "relaxed_in": "r²SCAN+rVV10", "starting_structure": "a calculated one from the Open Quantum Materials Database"}, "ground_state": {"method": "r²SCAN+rVV10", "program": "dft", "energy_above_hull_meV_per_atom": 0, "magnetic_order": "none"}, "notes_on_the_results": {"notes": ["The second strongest line, at 375 cm⁻¹, is 88% as strong as the strongest, so a small error could make them change places.", "The Born charges, as means over directions and each element's atoms, are 1.28 for Cs, 2.73 for Ba, 3.00 for Sn, −2.06 for S and −1.50 for Cl. A line's dipole needn't follow from the mean Born charges, since their principal values run from 2.16 to 3.22 for Ba, from 2.50 to 3.98 for Sn, from −2.96 to −1.50 for S and from −1.68 to −1.13 for Cl."]}, "run_times": {"this_property": ["r²SCAN+rVV10 finite-difference Γ-point phonons with their ground state (18 atoms, 3×3×3 k-mesh): 78 s on 16 vCPUs (AMD EPYC).", "r²SCAN DFPT permittivity and Born charges with their ground state (18 atoms, 3×3×3 k-mesh, further k-points of its own for the field's response): 18 s on 16 vCPUs (AMD EPYC).", "Together these used 26 vCPU-minutes."]}}